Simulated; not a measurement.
{"material": "amorphous Si₅₄Mg₂₇B₁₀Ca₉ oxynitride with 23% N", "nominal_atomic_percent": {"B": 4.12, "Ca": 3.71, "Mg": 11.13, "N": 13.52, "O": 45.26, "Si": 22.26}, "how_its_cells_were_made": "The learned potential PET-MAD-S 1.6 cooled 6 melts of about 102 atoms (starting temperature 3800 to 4300 K) at 100 to 120 K/ps, with its pressure corrected to DFT's, to 45% of their starting temperature, and then to 300 K in a few ps. VASP, in r²SCAN+rVV10 without spin, then relaxed each glass's atoms and volume at 0 K. Springs kept the hot anions from pairing. So fast a quench leaves more disorder than a real glass has, and the composition may really crystallise or unmix.", "cell": "Number 5 of 6. One cell's values scatter about the glass's.", "atoms_in_the_cell": {"B": 4, "Ca": 4, "Mg": 12, "N": 14, "O": 47, "Si": 23}, "structure": {"method": "A learned potential's quench, last relaxed in r²SCAN+rVV10 by our DFT code.", "cubic_cell_side_angstrom": 10.668, "positions_angstrom": {"B": [[2.41, 0.25, 4.65], [8.28, 4.96, 9.41], [7.8, 0.72, 6.8], [3.27, 8.5, 4.85]], "Ca": [[3.07, 5.54, 0.64], [10.39, 10.04, 3.63], [9.51, 7.02, 7.47], [3.11, 1.36, 1.53]], "Mg": [[6.76, 6.06, 0.32], [6.57, 1.04, 1.41], [2.26, 10.56, 8.51], [2.59, 8.16, 2.46], [5.17, 7.12, 2.63], [6.84, 8.01, 8.4], [9.77, 4.43, 1.39], [8.77, 3.56, 6.67], [1.32, 6.24, 5.85], [0.26, 2.49, 3.92], [7.64, 2.91, 3.62], [2.64, 3.01, 5.46]], "N": [[3.53, 5.15, 8.81], [10.13, 10.49, 0.16], [5.33, 6.97, 7.29], [8.62, 3.79, 8.62], [3.19, 7.76, 9.14], [4.15, 8.71, 3.74], [4.19, 0.38, 8.15], [2.25, 9.54, 5.18], [8.14, 4.51, 0.18], [1.07, 9.13, 7.91], [1.08, 6.41, 8.0], [6.06, 0.29, 3.27], [1.04, 1.48, 7.89], [8.01, 9.01, 3.63]], "O": [[5.5, 9.34, 9.83], [6.84, 7.55, 1.62], [6.03, 7.03, 4.6], [4.78, 4.9, 5.53], [5.41, 5.39, 1.7], [8.59, 1.09, 3.36], [0.59, 1.31, 2.29], [1.81, 3.75, 3.83], [4.57, 2.28, 5.99], [5.57, 3.69, 7.81], [3.3, 2.63, 9.08], [8.94, 1.09, 7.47], [7.89, 1.38, 10.21], [7.03, 3.4, 5.51], [10.56, 10.47, 5.93], [3.41, 0.52, 3.69], [5.33, 6.93, 9.9], [0.95, 4.91, 1.55], [8.46, 6.48, 3.97], [0.21, 7.89, 5.63], [3.34, 7.22, 5.48], [9.86, 2.6, 0.42], [7.98, 6.27, 9.09], [1.5, 1.66, 10.54], [7.85, 7.93, 6.29], [3.92, 7.84, 1.14], [4.97, 10.37, 5.65], [0.43, 5.9, 3.99], [3.73, 3.44, 1.58], [5.06, 1.12, 0.21], [0.74, 7.95, 10.3], [1.68, 1.31, 4.99], [2.04, 4.44, 6.6], [2.74, 6.22, 2.88], [3.27, 10.02, 10.4], [9.57, 5.22, 5.96], [5.41, 3.86, 10.34], [10.12, 2.44, 5.73], [6.59, 1.08, 7.33], [6.42, 2.92, 2.07], [7.66, 10.04, 1.03], [1.14, 3.98, 9.17], [7.8, 0.09, 5.59], [9.35, 4.05, 3.41], [1.05, 9.17, 1.98], [9.42, 8.18, 1.37], [8.18, 9.39, 9.12]], "Si": [[8.47, 10.45, 10.25], [7.54, 0.0, 4.0], [4.19, 8.43, 10.35], [4.49, 3.74, 9.02], [0.13, 1.3, 0.74], [4.64, 0.1, 9.73], [1.56, 5.12, 3.03], [4.36, 6.64, 8.59], [7.94, 8.65, 1.91], [5.05, 0.81, 6.82], [4.76, 10.27, 4.02], [1.91, 4.99, 8.12], [1.65, 2.45, 9.07], [5.27, 3.82, 1.36], [9.57, 5.39, 4.37], [0.06, 8.94, 0.72], [10.47, 1.24, 6.77], [5.58, 3.61, 6.18], [4.91, 6.55, 5.76], [7.61, 7.66, 4.75], [8.52, 2.96, 10.09], [0.88, 9.19, 6.27], [1.52, 7.81, 8.81]]}}, "density": {"method": "The volume that VASP's r²SCAN+rVV10 gave after the learned potential's quench.", "known_error": "It was 4% from the measured density (root mean square) in 45 oxide glasses and dense films.", "g_per_cm3": 2.86}, "thermal_conductivity": {"method": "Calculated by the harmonic theory of Allen and Feldman, in r²SCAN+rVV10 without spin, by our plane-wave PAW DFT code. That relaxed the cell's atoms again at its volume, to 0.003 eV/Å, and found its force constants by perturbation theory, at 500 eV and Γ. They were interpolated to 4×4×4 wavevectors, with the long-ranged forces of the Born charges. A mode's diffusivity sums its couplings to the others by the heat flux, and we gave that sum's delta function a Gaussian's standard deviation of 1.4 meV, which is four spacings of the lower half of the modes. The modes have Bose–Einstein statistics, and the structure is frozen at every temperature. Anharmonicity, the long free paths of sound waves, any electrons' heat and a film's interfaces are left out.", "known_error": "It usually reads low, and it failed its check on films. For about 55 bulk oxide glasses at room temperature, it gave a median 0.8 of the measured value, and 0.65 to 1.1 for eight in ten. About a quarter of those were measured as diffusivities, which we multiplied by our own heat capacities. For 19 oxide and nitride films the median was 0.8 too, but that range was 0.5 to 1.6, and it predicted the changes between one laboratory's films no better than assuming none. In–Zn and In–Ga–Zn oxides read 0.45 to 0.75, and no oxide of Hf or Zr could be checked. Other temperatures are nearly unchecked, and the cold values can be much lower still, as Si₃N₄'s was at 100 K.", "at_300_k_w_per_m_k": 1.08, "along_x_y_and_z_at_300_k_w_per_m_k": [1.01, 1.19, 1.03], "by_temperature_w_per_m_k": {"100 K": 0.504, "150 K": 0.733, "200 K": 0.89, "250 K": 0.998, "300 K": 1.08, "400 K": 1.18, "500 K": 1.24, "600 K": 1.28}}, "dielectric_response": {"method": "Perturbation theory in r²SCAN+rVV10 by our DFT code, on a shifted 2×2×2 mesh, with the ions' part from the harmonic modes at Γ. One soft mode can dominate that part in a cell.", "known_error": "These weren't themselves checked against measurements. In 356 oxide cells both constants were a median 2% above those of a method in VASP, whose static constant erred by about 25% against measured oxides. That one was 1.6 to 1.8 times too high for five of nine films with much La or Zr, and only 0.4 to 0.6 of the four highest measured constants, those of Nb₂O₅, SrTa₂O₆, LaLuO₃ and a bismuth borate.", "electronic_dielectric_constant": 2.91, "static_dielectric_constant": 8.33, "mean_born_charges_e": {"B": 1.96, "Ca": 2.42, "Mg": 2.1, "N": -2.06, "O": -1.81, "Si": 3.1}}, "run_times": ["r²SCAN+rVV10 relaxation, perturbation theory with a field and Allen–Feldman sums in our DFT code (104 atoms): 457 s on 16 vCPUs (AMD EPYC)."]}